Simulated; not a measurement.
{"formula": "BiCuS2", "space_group": "Pnma", "property": "Seebeck coefficient against doping and temperature", "of": {"carriers": "electrons"}, "method": {"name": "Boltzmann equation at a constant relaxation time, on HSE06's bands with spin–orbit coupling, as our own script fitted them to its levels and r²SCAN's", "program": "The DFT code and BoltzTraP2 26.3.1", "known_error": "In our tests on 16 doped crystals with gaps under 1 eV in r²SCAN, it missed 66 measured coefficients by 20 μV/K in the median, and nine in ten by under 70."}, "notes": ["BoltzTraP2 interpolated the bands from 391 k-points that symmetry leaves distinct, and misses further points near the edges by about 3 meV.", "Each mass is that of one parabolic band with as many electrons and the same conductivity or Seebeck coefficient. Those are of the electrons alone, and count the undoped crystal's own among them.", "The values without an axis are for grains of all orientations side by side.", "While one sign of carrier conducts, the coefficient depends on how the relaxation time changes with energy, and not on its length. The second set of values has scattering in proportion to the density of states, which in doped crystals missed measurements by more, nearly always falling short, and sometimes had the wrong sign.", "Doping only moves the Fermi level in the static crystal's bands, which is crude at 10²¹ per cm³. Phonon drag and polarons are left out, and whether the crystal can be so doped or so heated isn't calculated.", "The remaining notes are on the crystal's structure and ground state.", "r²SCAN+rVV10 puts Cu's and Ag's filled d levels too high, so such a compound's gap is typically 0.6 to 1.1 eV too narrow, and can close.", "With spin–orbit coupling a gap in r²SCAN+rVV10 is usually too narrow, so it needn't be nearer the real one than the gap without."], "caution": "Some of these results are doubtful; see the notes after them.", "structure": {"cell": {"a": 6.18, "b": 3.891, "c": 14.362}, "sites": [["Bi", "4c", 0.2323, 0.25, 0.0623], ["Cu", "4c", 0.2443, 0.25, 0.8285], ["S", "4c", 0.1389, 0.25, 0.4011], ["S", "4c", 0.377, 0.25, 0.6804]], "relaxed_in": "r²SCAN+rVV10", "starting_structure": "a measured one from the Crystallography Open Database"}, "values": {"net_doping_per_cm3": [1e+18, 1e+19, 1e+20, 1e+21], "seebeck_coefficient_microvolt_per_K": {"300 K": [-532, -339, -184, -86], "600 K": [-687, -490, -301, -138], "900 K": [-600, -548, -355, -170]}, "seebeck_coefficient_with_scattering_by_density_of_states_microvolt_per_K": {"300 K": [-433, -239, -73, -37], "600 K": [-564, -367, -183, -89], "900 K": [-557, -459, -271, -138]}, "seebeck_coefficient_by_axis_microvolt_per_K": {"a": {"300 K": [-546, -353, -200, -93], "600 K": [-704, -507, -316, -146], "900 K": [-658, -562, -367, -178]}, "b": {"300 K": [-512, -319, -165, -84], "600 K": [-673, -476, -290, -138], "900 K": [-468, -541, -351, -171]}, "c": {"300 K": [-524, -330, -168, -60], "600 K": [-652, -454, -264, -96], "900 K": [-582, -503, -309, -121]}}, "conductivity_over_relaxation_time_1e18_per_ohm_m_s": {"300 K": [0.039, 0.39, 3.5, 28], "600 K": [0.031, 0.31, 3.0, 26], "900 K": [0.034, 0.27, 2.6, 24]}, "conductivity_over_relaxation_time_by_axis_1e18_per_ohm_m_s": {"a": {"300 K": [0.06, 0.59, 5.7, 53], "600 K": [0.054, 0.54, 5.3, 49], "900 K": [0.063, 0.5, 4.9, 47]}, "b": {"300 K": [0.033, 0.32, 2.7, 18], "600 K": [0.022, 0.22, 2.1, 17], "900 K": [0.026, 0.18, 1.8, 16]}, "c": {"300 K": [0.025, 0.25, 2.2, 13], "600 K": [0.016, 0.16, 1.5, 11], "900 K": [0.015, 0.12, 1.1, 8.6]}}, "undoped_seebeck_coefficient_microvolt_per_K": {"600 K": -386, "900 K": -226}, "undoped_seebeck_coefficient_with_scattering_by_density_of_states_microvolt_per_K": {"600 K": -596, "900 K": -309}, "undoped_seebeck_coefficient_by_axis_microvolt_per_K": {"a": {"600 K": -517, "900 K": -396}, "b": {"600 K": -51, "900 K": 85}, "c": {"600 K": -577, "900 K": -273}}, "undoped_conductivity_over_relaxation_time_1e18_per_ohm_m_s": {"600 K": 0.00032, "900 K": 0.02}, "undoped_conductivity_over_relaxation_time_by_axis_1e18_per_ohm_m_s": {"a": {"600 K": 0.00052, "900 K": 0.032}, "b": {"600 K": 0.00029, "900 K": 0.019}, "c": {"600 K": 0.00015, "900 K": 0.0081}}, "undoped_carriers_of_each_sign_per_cm3": {"600 K": 7100000000000000.0, "900 K": 4.8e+17}, "fermi_level_above_the_conduction_band_bottom_eV": {"300 K": [-0.09, -0.03, 0.05, 0.17], "600 K": [-0.26, -0.14, -0.01, 0.14], "900 K": [-0.45, -0.28, -0.1, 0.11]}, "conductivity_mass_in_electron_masses": {"300 K": [0.72, 0.73, 0.8, 1.0], "600 K": [0.92, 0.92, 0.95, 1.1], "900 K": [1.1, 1.1, 1.1, 1.2]}, "seebeck_mass_in_electron_masses": {"300 K": [1.3, 1.4, 1.8, 3.0], "600 K": [2.2, 2.3, 2.4, 2.7], "900 K": [2.4, 2.4, 2.4, 2.4]}, "highest_power_factor_over_relaxation_time_1e10_W_per_m_K2_s": {"300 K": 22, "600 K": 49, "900 K": 69}, "doping_at_that_power_factor_per_cm3": {"300 K": 6e+20, "600 K": 8e+20, "900 K": 1e+21}, "seebeck_coefficient_at_that_power_factor_microvolt_per_K": {"300 K": -108, "600 K": -151, "900 K": -170}, "gap_of_these_bands_eV": 1.07}, "ground_state": {"method": "r²SCAN+rVV10", "program": "dft", "energy_above_hull_meV_per_atom": 0, "magnetic_order": "none"}, "notes_on_the_results": {"notes": ["The bands are r²SCAN's, corrected by a fit to HSE06's own levels at 50 k-points. Near the edges the fit misses a point that is left out of it by about 10 meV, on average.", "The bands have a gap of 1.07 eV, against a gap of 0.57 eV in r²SCAN with spin–orbit coupling.", "Within 0.3 eV of their bottom, the conduction bands have minima at a point near k = (0.3, 0, 0) (2 valleys), at a point near k = (0.48, 0.41, 0.5) (2 valleys, shared by 2 bands, 0.10 eV higher) and at the zone-boundary point k = (0.5, 0.5, 0.5) (one valley, 0.20 eV higher). Here k is in the reciprocal axes of the conventional cell. Near the valence band's top the fit misses one of HSE06's own levels by 31 meV. Valleys with a barrier of under 15 meV between them count as one.", "The undoped crystal's own electrons and holes change the coefficient by 10 μV/K or more up to 10¹⁸ per cm³ at 900 K, and the second set's often at heavier doping and lower temperature too. Those values hang on the gap, and on giving electrons and holes the same relaxation time.", "The undoped values hang on the gap, and the coefficient above all on the assumption that electrons and holes have the same relaxation time. At 600 K they hold only for a perfect crystal, since a real one's defects can outnumber so few carriers. At 600 K the coefficient can be tens of μV/K off, since the sums count no state over 18 kT from the Fermi level. At 300 K the gap is too wide for the sums to give them.", "The highest power factor is sought among the dopings of 10¹⁷ to 10²¹ per cm³ that give the coefficient the carriers' own sign, and leave the Fermi level within 0.5 eV of the gap. At 900 K it is still rising at one of those limits."]}, "run_times": {"this_property": ["r²SCAN single point, 2 runs (16 atoms): 7 s (24 k-points) and 14 s (112 k-points) on 4 vCPUs (AMD EPYC).", "r²SCAN single point with band energies, 2 runs (16 atoms, 80 k-points): 9 s (bands at 52 k-points) and 12 s (bands at 103 k-points) on 16 vCPUs (AMD EPYC).", "r²SCAN single point with band energies (16 atoms, 80 k-points, bands at 22 k-points): 16 s on 4 vCPUs (AMD EPYC).", "r²SCAN+SOC single point with band energies, 9 runs (16 atoms, 48 k-points): from 21 s (bands at 8 k-points) to 62 s (bands at 72 k-points) on 16 vCPUs (AMD EPYC), summing to 6.9 min.", "Gaussian-process model of a hybrid's correction to the bands, 4 runs: 2 to 3 s each on 4 vCPUs (Intel Xeon), summing to 10 s.", "HSE06+SOC single point with band energies, 7 runs (16 atoms, 18 k-points, bands at 6 k-points, light settings): 2.0 to 2.4 min each on 32 vCPUs (AMD EPYC), summing to 15 min.", "BoltzTraP2, band interpolation and Boltzmann transport (16 atoms, 14 bands, 391 irreducible k-points): 3 s on 4 vCPUs (Intel Xeon).", "BoltzTraP2, band interpolation and search for valleys (16 atoms, 14 bands, 391 irreducible k-points): 2 s on 4 vCPUs (Intel Xeon).", "Together these used 10 vCPU-hours."]}}